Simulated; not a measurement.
{"formula": "TlLuTe2", "space_group": "R-3m", "property": "point defect", "of": {"defect": "Lu on Tl's site"}, "method": {"name": "HSE06 supercell at one k-point, with the atoms held where r²SCAN+rVV10 left them after a search in PBEsol, and corrected for its size", "program": "VASP 6.6.1, with our DFT code for the band gap and the permittivities, and pydefect 0.10.1 for the correction"}, "notes": ["Charges from +2 to 0 were calculated, in a supercell of 48 atoms whose images lie 12.1 Å apart. There, at one mean-value k-point, away from Γ, VASP relaxed nine defect structures with PBEsol, and then, with r²SCAN+rVV10, the best at each charge that the defect held. A relaxation stops, often at its first step in the second functional, once it is predicted to gain under 4 meV more in the first or 8 meV in the second, and that gain is counted. One that runs out of steps may have up to 50 meV left. The size correction (after Kumagai and Oba) uses a static permittivity of 19 to 23 by axis.", "Only the nearest neighbours are listed, so longer bonds may be left out.", "A shallow level's depth isn't the hybrid's own, since the model takes its mass and permittivity from the study in r²SCAN.", "The remaining notes are on the crystal's structure and ground state.", "Without spin–orbit coupling, a narrow gap in r²SCAN+rVV10 of a compound of Sb, Te, Hg or Tl can be too wide as well as too narrow.", "With spin–orbit coupling a gap in r²SCAN+rVV10 is usually too narrow, so it needn't be nearer the real one than the gap without."], "caution": "Some of these results are doubtful; see the notes after them.", "structure": {"cell": {"a": 4.336, "c": 24.289}, "sites": [["Tl", "3a", 0, 0, 0], ["Lu", "3b", 0, 0, 0.5], ["Te", "6c", 0, 0, 0.2369]], "relaxed_in": "r²SCAN+rVV10", "starting_structure": "a calculated one from the Materials Project"}, "values": {"host_band_gap_eV": 0.96, "stable_charges": [2, 1, 0], "further_charges_may_be_stable": true, "transition_levels": [{"charges": "+2/+1", "above_valence_band_eV": 0.9, "below_conduction_band_eV": 0.06, "kind": "shallow donor"}, {"charges": "+1/0", "above_valence_band_eV": 0.95, "below_conduction_band_eV": 0.01, "kind": "shallow donor"}]}, "ground_state": {"method": "r²SCAN+rVV10", "program": "our DFT code", "energy_above_hull_meV_per_atom": 0, "magnetic_order": "none"}, "notes_on_the_results": {"notes": ["VASP then ran HSE06 on two of the defect's structures and on the perfect cell, with the atoms held. Those are the states that were stable in r²SCAN or might become so, and the hybrid hasn't tested any other charge. The valence-band top is the perfect cell's highest level, moved by r²SCAN's step from its k-point to the true top, and the gap of 1.0 eV is HSE06's by our DFT code. These values leave out spin–orbit coupling, which narrows the ground state's gap by 0.14 eV.", "As the Fermi level rises through the gap, the defect's charge goes from +2 to +1, then 0. (+2/+1) is shallow: no deeper state of its electron was found, and a hydrogen-like model with a calculated band mass of 0.44 free-electron masses binds it by roughly 0.057 eV. (+1/0) is shallow: no deeper state of its electron was found, and a hydrogen-like model with a calculated band mass of 0.44 free-electron masses binds it by roughly 0.014 eV. No negative state was found to be stable in the gap.", "Counting from the valence-band top, the study from r²SCAN+rVV10's energies, in the same gap, has (+2/+1) shallow, about 0.057 eV from the conduction-band bottom by a hydrogen-like model; (+1/0) shallow, about 0.014 eV from the conduction-band bottom by a hydrogen-like model.", "At a charge of +2, it has 6 Te at 3.16 Å, where Tl had 6 Te at 3.43 Å.", "In HSE06 some of the charge is in a band at a charge of +1, so that state is left out.", "No run was made at a negative charge, since the search stops where PBEsol shows no level of the defect's own for more electrons, so such a state isn't ruled out.", "These further numbers aren't settled. A state at a charge of +1 isn't counted, since some of the charge is in a band. If it is counted, then by HSE06's own states, at +2 and +1, (+2/+1) lies 0.20 eV below the conduction-band bottom. The energy of so spread an electron depends on the cell. At its one k-point, the perfect crystal's lowest empty level lies 0.17 eV above the conduction-band bottom, and the electron gains up to 0.08 eV by exchange with itself."], "on_the_method": {"known_error": "This sort of defect wasn't checked systematically, but donors' levels deeper than 0.1 eV were 0.3 eV from measured ones on average, and anion vacancies' 0.5 eV."}}, "run_times": {"this_property": ["Our DFT code, r²SCAN single point, 2 runs (4 atoms): 6 s (81 k-points) and 7 s (338 k-points) on 4 vCPUs.", "Our DFT code, r²SCAN single point with band energies, 2 runs (4 atoms, 196 k-points): 7 s (bands at 14 k-points) and 10 s (bands at 99 k-points) on 4 vCPUs.", "Our DFT code, HSE06 single point with band energies (4 atoms, 108 k-points, bands at 3 k-points): 43 s on 16 vCPUs (Intel Xeon).", "Our DFT code, r²SCAN single point with band energies (4 atoms, 196 k-points, bands at 4 k-points): 11 s on 4 vCPUs (Intel Xeon).", "Our DFT code, r²SCAN DFPT Γ-point phonons, permittivity and Born charges with their ground state (4 atoms, 108 k-points, 256-point k-mesh for the density and further k-points of its own for the field's response): 3.2 min on 4 vCPUs (Intel Xeon).", "pydefect, finite-size charge corrections, 8 runs: 2 to 3 s each on 4 vCPUs (AMD EPYC), summing to 18 s.", "Its runs, timed or not, include those on the perfect crystal, and the semilocal search for the defect's structures."]}}